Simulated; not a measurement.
{"formula": "Mg2ZnMoN4", "space_group": "I-42m", "property": "refractive index and optical absorption", "method": {"name": "r²SCAN by independent particles, moved to HSE06's gap, without excitons, local fields, phonons or spin–orbit coupling", "program": "dft", "known_error": "In our tests on 54 crystals with direct gaps over 1.2 eV, it missed the refractive index measured below the gap by 3% on average, while Abbe numbers were about a quarter too high, and absorption near the edge was often only half the measured."}, "notes": ["The onsets share the error of HSE06's gap. In our tests on 150 semiconductors to which it gave 1 to 4 eV, HSE06 missed the measured gap by 0.3 eV on average, and was up to about 1 eV too narrow in ionic ones.", "Coordinates of k are in the reciprocal axes of the conventional cell.", "The remaining notes are on the crystal's structure and ground state.", "The gap in r²SCAN is typically 20 to 30% too narrow, by our tests."], "values": {"refractive_index_at_long_wavelengths": 2.4, "electronic_permittivity": 5.77, "refractive_index_at_589_nm": 2.52, "refractive_index_at_589_nm_by_polarisation": {"across c": 2.58, "along c": 2.41}, "birefringence_at_long_wavelengths": 0.129, "birefringence_at_589_nm": 0.165, "abbe_number": 16, "onset_of_direct_absorption_at_1_per_μm_eV": 3.5, "onset_above_band_gap_eV": 0.75, "onset_of_direct_absorption_at_10_per_μm_eV": 3.94, "direct_absorption_at_589_nm_per_μm": 0, "efficiency_of_an_ideal_solar_cell_0.5_μm_thick_by_direct_absorption_percent": 1.4}, "structure": {"cell": {"a": 4.641, "c": 9.326}, "sites": [["Mg", "4d", 0, 0.5, 0.25], ["Zn", "2a", 0, 0, 0], ["Mo", "2b", 0, 0, 0.5], ["N", "8i", 0.2316, 0.2316, 0.3846]], "relaxed_in": "r²SCAN", "starting_structure": "a calculated one from the Alexandria database"}, "ground_state": {"method": "r²SCAN", "program": "dft", "energy_above_hull_meV_per_atom": 34, "magnetic_order": "none"}, "notes_on_the_results": {"notes": ["Every transition is moved up by 0.81 eV, which makes the least direct gap 3.21 eV, as in HSE06. The band gap in HSE06 is 2.75 eV, and without phonons nothing is absorbed between the two.", "The transition across r²SCAN's least direct gap, at the zone-boundary point k = (0, 0, 1), is weak: its Kane energy 2|p|²/m is 0.46 eV, as a mean over polarisations (0.69 across c and 0.00 along c). That is summed over the 2 transitions within about 0.03 eV of the lowest. The first transition at that point whose mean Kane energy is 1 eV or more lies 0.69 eV higher.", "Some polarisation reaches 1 per μm at 3.42 eV, and at 3.87 eV all of them do, a spread of 0.45 eV. By axis, it is first reached at 3.42 eV across c and 3.87 eV along c.", "Up to 10 eV, the mean ε₂, smoothed by 0.1 eV, has peaks of 8.0 at 4.9 eV, 8.0 at 7.2 eV and 7.9 at 7.9 eV.", "Sunlight (AM1.5G) offers 3.5 mA/cm² above the band gap of 2.75 eV, of which a film 500 nm thick on a mirror, with no reflection at its front, absorbs 0.6 by direct transitions. With only the radiative loss of a perfect absorber with that gap, a film's efficiency would be 1.4%. With so indirect a gap a real film also absorbs with a phonon's help, as silicon does, and could be far more efficient."]}, "run_times": {"this_property": ["HSE06 single point with band energies (8 atoms, 5×5×5 k-mesh, bands at 5 k-points): 13 s on 16 vCPUs (AMD EPYC).", "r²SCAN single point with independent-particle optics (8 atoms, 144 k-points, 36-point k-mesh for the optics, 62 bands, k·p interpolation between the k-points): 28 s on 4 vCPUs (AMD EPYC).", "r²SCAN single point with independent-particle optics (8 atoms, 144 k-points, 1 k-point for the optics, 17 empty bands): 9 s on 4 vCPUs (AMD EPYC).", "Together these used 5.9 vCPU-minutes."]}}